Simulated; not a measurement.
{"formula": "Na2Ca3NpS6", "space_group": "C2/m", "property": "relaxed structure and formation energy", "method": {"name": "r²SCAN", "program": "dft", "known_error": "On compounds of Pa to Cm in our tests, with or without rVV10, it missed over 50 measured formation enthalpies by 0.07 to 0.08 eV per atom and 147 volumes by 2.2% on average."}, "notes": ["A learned potential took the relaxation's first steps, and DFT finished it. No distortion of lower symmetry was looked for, except any that an order of spins or orbitals brings, so the crystal may be unstable against one.", "The values with spin–orbit coupling rest on a further run, with no atom moved and the spins started along c. All the others leave it out. With Pa to Cm we haven't tested the coupling's effect on the formation energy against measurement, and it can differ much between functionals and between programs.", "The hull is built from a list of measured and predicted phases of these elements, in the same method. Most of those were relaxed by a learned potential and then loosely by DFT, which in a few left the potential's cell as it was.", "In our tests the cohesive energies of Th to Cm missed by up to 1 eV per atom.", "A label such as Ca1 counts that element's sites, in the structure's order.", "The formation energy is relative to bcc Na, fcc Ca, α-Np and orthorhombic S₈.", "Our list of phases has no other structure of this formula, so none was compared.", "A partly filled 5f shell has several states in r²SCAN, and a calculation can end in one that is up to 0.1 eV per atom above the lowest, with another gap and another ranking of the magnetic orders.", "The moments on neptunium are the spins alone, without the orbital moment, which opposes the spin and is usually as large or larger. The real moments on neptunium, and their order, may be quite different, or they may vanish.", "Neptunium has no stable isotope, so this crystal is radioactive.", "r²SCAN can choose the wrong magnetic order, or give one to a crystal that really has none."], "structure": {"cell": {"a": 6.979, "b": 12.061, "c": 6.915, "beta": 109.65}, "sites": [["Na", "4g", 0, 0.1656, 0], ["Ca", "2c", 0, 0, 0.5], ["Ca", "4h", 0, 0.3294, 0.5], ["Np", "2b", 0, 0.5, 0], ["S", "4i", 0.2687, 0, 0.2456], ["S", "8j", 0.2414, 0.3418, 0.25]], "relaxed_in": "r²SCAN", "before_relaxation": {"source": "a calculated one from the Alexandria database", "space_group": "C2/m", "cell": {"a": 7.011, "b": 12.112, "c": 6.937, "beta": 109.73}, "sites": [["Na", "4g", 0, 0.1661, 0], ["Ca", "2c", 0, 0, 0.5], ["Ca", "4h", 0, 0.3296, 0.5], ["Np", "2b", 0, 0.5, 0], ["S", "4i", 0.2703, 0, 0.2448], ["S", "8j", 0.2407, 0.3426, 0.2504]]}}, "values": {"formation_energy_eV_per_atom": -2.091, "energy_above_hull_meV_per_atom": 13, "cohesive_energy_eV_per_atom": 4.63, "band_gap_eV": 1.5, "gap_is_direct": false, "least_direct_gap_eV": 1.6, "density_g_per_cm3": 3.61, "volume_Å3_per_atom": 22.84, "magnetic_order": "antiferromagnetic", "kind_of_order_is_decided_in_this_method": true, "net_moment_μB_per_formula_unit": 0.0, "formation_energy_with_spin_orbit_eV_per_atom": -2.088, "band_gap_with_spin_orbit_eV": 1.41, "dimensions_of_bonding": 3, "is_polar": false, "nearest_neighbours_Å": {"Np–S": 2.71, "Ca–S": 2.79, "Na–S": 2.87}, "neighbours": {"Na": "6 S (2 at 2.87, 2 at 2.89 and 2 at 2.90 Å) [NaS₆ octahedron, angles 85 to 92°]", "Ca1": "6 S (4 at 2.79 and 2 at 2.97 Å) [CaS₆ octahedron, angles 86 to 94°]", "Ca2": "6 S (2 at 2.79, 2 at 2.83 and 2 at 2.90 Å) [CaS₆ octahedron, angles 85 to 93°]", "Np": "6 S (2 at 2.71 and 4 at 2.74 Å) [NpS₆ octahedron]", "S1": "1 Np at 2.71 Å, 3 Ca (2 at 2.83 and 1 at 2.97 Å) and 2 Na at 2.87 Å", "S2": "1 Np at 2.74 Å, 3 Ca (2 at 2.79 and 1 at 2.90 Å) and 2 Na at 2.89 and 2.90 Å"}, "shortest_distances_of_other_pairs_Å": {"Ca–Ca": 3.97, "Na–Ca": 3.98, "Na–Na": 4.0}, "lowest_mixture_of_other_formulas": [{"formula": "CaS", "space_group": "Fm-3m", "share_of_atoms": 0.5, "formation_energy_eV_per_atom": -2.461, "structure_is_from": "the Materials Project"}, {"formula": "Na2NpS3", "space_group": "C2/m", "share_of_atoms": 0.5, "formation_energy_eV_per_atom": -1.746, "structure_is_by_analogy": true}], "energy_above_that_mixture_meV_per_atom": 13}, "notes_on_the_results": {"notes": ["Through its 6 S, Na shares edges with 3 Na, 6 Ca and 3 Np, and corners with 6 Ca. Through its 6 S, each Ca shares edges with 4 Na, 6 Ca and 2 Np, and corners with 4 Na and 2 Np. Through its 6 S, Np shares edges with 6 Na and 6 Ca, and corners with 6 Ca.", "Its gap is called direct or indirect in the zone of the magnetic cell, which is twice as large as the crystal's primitive cell and folds its bands. r²SCAN puts the filled 5f levels of neptunium too high and the empty ones too low, so the real gap may be much wider than r²SCAN's."]}, "run_times": {"relaxation_and_ground_state": ["The learned potential PET-OMat, first guess at the structure, which DFT may not use (12 atoms): 7 s on 4 vCPUs (AMD EPYC).", "r²SCAN single point, 10 runs: from 11 s (12 atoms, 3×3×3 k-mesh, light settings) to 86 s (24 atoms, 12 k-points, spin-polarised, light settings) on 4 vCPUs, summing to 6.3 min.", "r²SCAN single point, 4 runs (spin-polarised): from 35 s (24 atoms, 18 k-points, light settings) to 2.0 min (24 atoms, 80 k-points) on 16 vCPUs (Intel Xeon), summing to 4.7 min.", "r²SCAN relaxation, 2 runs (spin-polarised): 84 s (12 atoms, 36 k-points, 6 steps) and 99 s (24 atoms, 18 k-points, 4 steps) on 16 vCPUs (Intel Xeon).", "r²SCAN single point with band energies, 3 runs (24 atoms, spin-polarised): from 64 s (12 k-points, bands at 11 k-points) to 4.2 min (80 k-points, bands at 73 k-points) on 16 vCPUs (Intel Xeon), summing to 9.0 min.", "r²SCAN+SOC single point with band energies (24 atoms, 12 k-points, bands at 11 k-points): 5.2 min on 16 vCPUs (Intel Xeon).", "Together these used 6.3 vCPU-hours."]}}